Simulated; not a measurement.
{"formula": "LiTbSe2", "space_group": "R-3m", "property": "point defect", "of": {"defect": "Mg on Tb's site"}, "method": {"name": "HSE06 supercell at one k-point, with the atoms held where r²SCAN left them after a search in PBEsol, and corrected for its size", "program": "VASP 6.6.1, with our DFT code for the band gap and the permittivities, and pydefect 0.10.1 for the correction", "known_error": "Only two deep acceptors' levels were checked, which were 0.06 and 0.13 eV deeper than measured; it binds localised holes less deeply than our study in r²SCAN, by up to 2 eV in the widest gaps."}, "notes": ["Charges from +1 to −1 were calculated, in a supercell of 48 atoms whose images lie 10.7 Å apart. There, at one mean-value k-point, away from Γ, VASP relaxed nine defect structures with PBEsol, and then, with r²SCAN, the best at each charge that the defect held. A relaxation stops, often at its first step in the second functional, once it is predicted to gain under 4 meV more in the first or 8 meV in the second, and that gain is counted. One that runs out of steps may have up to 50 meV left. The size correction (after Kumagai and Oba) uses a static permittivity of 17 to 21 by axis.", "This Mg has no valence electron left to give once the defect's charge is −1, so at +1 the further holes are on the host's atoms. Only the nearest neighbours are listed, so longer bonds may be left out.", "The remaining notes are on the crystal's structure and ground state.", "Tb is calculated as trivalent, with its 4f electrons held in the core, so their moment and levels are left out. Its PAW file is pslibrary's, regenerated with an added f projector that was set by agreement with VASP.", "The gap in r²SCAN is typically 20 to 30% too narrow, by our tests."], "caution": "Some of these results are doubtful; see the notes after them.", "values": {"host_band_gap_eV": 2.31, "stable_charges": [1, -1], "further_charges_may_be_stable": true, "transition_levels": [{"charges": "+1/-1", "above_valence_band_eV": 0.23, "below_conduction_band_eV": 2.08}]}, "structure": {"cell": {"a": 4.074, "c": 19.484}, "sites": [["Li", "3a", 0, 0, 0], ["Tb", "3b", 0, 0, 0.5], ["Se", "6c", 0, 0, 0.2507]], "relaxed_in": "r²SCAN", "starting_structure": "a calculated one from the Materials Project"}, "ground_state": {"method": "r²SCAN", "program": "our DFT code", "energy_above_hull_meV_per_atom": 0, "magnetic_order_without_4f_moments": "none"}, "notes_on_the_results": {"notes": ["VASP then ran HSE06 on three of the defect's structures and on the perfect cell, with the atoms held. Those are the states that were stable in r²SCAN or might become so, and the hybrid hasn't tested any other charge. The valence-band top is the perfect cell's highest level, moved by r²SCAN's step from its k-point to the true top, and the gap of 2.3 eV is HSE06's by our DFT code. The 4f electrons of Tb are held in the core, so any band edge, level or trapping that they would bring is left out.", "As the Fermi level rises through the gap, the defect's charge goes from +1 to −1. (+1/−1) lies 0.23 eV above the valence-band top and 2.08 eV below the conduction-band bottom. It takes more than one electron at once (negative U), and there the charge 0 lies 0.20 eV higher by a hydrogen-like estimate.", "Counting from the valence-band top, the study from r²SCAN's energies, in the same gap, has (+1/0) at 0.07 eV; (0/−1) at 0.16 eV. That study's energy at a charge of 0 isn't plain r²SCAN's, whose self-interaction tends to spread a carrier. The trapped hole's energy is taken from its orbital, as calculated in the same structure without that carrier.", "At a charge of −1, it has 6 Se at 2.82 Å, where Tb had 6 Se at 2.87 Å. At a charge of +1, it has 6 Se at 2.58 to 2.91 Å, where Tb had 6 Se at 2.87 Å, and lies 0.5 Å off the site, and 2 Se atoms have moved 0.8 Å towards the defect's site, and two Se have formed a bond of 2.48 Å.", "A charge of 0 came out stable in r²SCAN, and here its energy is only an estimate, so the level that skips it may be false.", "The remaining notes are on the crystal's structure and ground state.", "Learned potentials relaxed some other structures of this formula and put them higher, and DFT didn't calculate them, so one may still be lower."]}, "run_times": {"this_property": ["Our DFT code, r²SCAN single point (4 atoms, 108 k-points): 7 s on 4 vCPUs (AMD EPYC).", "Our DFT code, HSE06 single point with band energies (4 atoms, 108 k-points, bands at 1 k-point): 25 s on 16 vCPUs (AMD EPYC).", "Our DFT code, r²SCAN single point with band energies (4 atoms, 196 k-points, bands at 4 k-points): 8 s on 4 vCPUs (AMD EPYC).", "Our DFT code, r²SCAN DFPT Γ-point phonons, permittivity and Born charges with their ground state (4 atoms, 108 k-points, 864-point k-mesh for the field's response in a reduced basis, 1,176-point k-mesh for the sum of the electric susceptibility): 3.1 min on 4 vCPUs (Intel Xeon 6975P-C).", "Our DFT code, r²SCAN DFPT Γ-point phonons with their ground state (4 atoms, 392 k-points): 1.7 min on 4 vCPUs (Intel Xeon 6975P-C).", "pydefect, finite-size charge corrections, 13 runs: 2 to 4 s each on 4 vCPUs, summing to 30 s.", "Its runs, timed or not, include those on the perfect crystal, and the semilocal search for the defect's structures."]}}